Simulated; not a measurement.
{"formula": "Ag2CuCl6", "space_group": "P2_1/c", "property": "magnetic ground state among collinear orders", "method": {"name": "r²SCAN+U+rVV10 (U = 3 eV on Cu)", "program": "dft", "known_error": "It can choose the wrong order, or give one to a crystal that really has none, and on three antiferromagnets of divalent Cu in our tests, r²SCAN with a U made the strongest coupling 1.3 to 1.9 times the measured one. Its competing phases and elements may have used any of our builds. Put on one zero, their energies agreed within 0.13 meV per atom in nine of ten, but about one magnetic run in fifty ended in another state."}, "notes": ["The moments are spins alone, and a site's is that within a sphere whose radius is about 0.4 of its atom's shortest bond.", "A label such as Cl1 counts that element's sites, in the structure's order."], "caution": "Some of these results are doubtful; see the notes after them.", "values": {"magnetic_order": "ferromagnetic", "kind_of_order_is_decided_in_this_method": false, "net_moment_μB_per_formula_unit": 1.0, "magnetisation_T": 0.058, "site_moments_μB": {"Cu": 0.59, "Cl1": 0.08, "Cl2": 0.08}, "spin_polarisation_at_fermi_level_percent": -2, "list_of_orders": [{"order": "spins opposed in all of the Cu–Cu pairs at 6.10 Å, all at 6.49 Å and half at 6.52 Å", "energy_meV_per_magnetic_atom": -1.3}, {"order": "spins opposed in all of the Cu–Cu pairs at 6.10 Å, none at 6.49 Å and none at 6.52 Å", "energy_meV_per_magnetic_atom": -1.2}, {"order": "spins opposed in none of the Cu–Cu pairs at 6.10 Å, all at 6.49 Å and half at 6.52 Å", "energy_meV_per_magnetic_atom": -1.2}, {"order": "spins opposed in none of the Cu–Cu pairs at 6.10 Å, none at 6.49 Å and all at 6.52 Å", "energy_meV_per_magnetic_atom": -0.6}, {"order": "parallel spins", "energy_meV_per_magnetic_atom": 0}]}, "structure": {"cell": {"a": 6.096, "b": 6.489, "c": 11.321, "beta": 115.47}, "sites": [["Ag", "4e", 0.3261, 0.1399, 0.8292], ["Cu", "2a", 0, 0, 0], ["Cl", "4e", 0.0952, 0.1956, 0.4329], ["Cl", "4e", 0.2227, 0.6754, 0.4153], ["Cl", "4e", 0.4206, 0.0378, 0.2563]], "relaxed_in": "r²SCAN+U+rVV10 (U = 3 eV on Cu)", "starting_structure": "a calculated one from the Alexandria database"}, "ground_state": {"method": "r²SCAN+U+rVV10", "program": "dft", "energy_above_hull_meV_per_atom": 1}, "notes_on_the_results": {"notes": ["By their coarse meshes of k-points, the list's energies can be several meV off.", "The polarisation is averaged over about 0.1 eV, and is negative since it favours the minority spin.", "The magnetic order is undecided, since the lowest states are too close to rank with confidence. One of them has opposed spins and no net moment, and the values are for another.", "No state is clearly lower than this one, of those found from 18 collinear starts. The list's distances and energies, per Cu, are from rougher runs with fewer k-points, on the structure relaxed from parallel spins. With the two compared states relaxed and with the full k-points, the lowest of them lies 0.8 meV per Cu below this state, which is too little to count. The list leaves out further states, from −0.6 up.", "The electrons with a U may settle in several states, and this is the lowest that a search found in this cell.", "The crystal comes out as a metal with its U, which suits insulators: a U favours moments, and an order of charges or orbitals that would open a gap can be missed."]}}